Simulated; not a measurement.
{"formula": "Ba2HgO3", "space_group": "R-3m", "property": "Bader charges", "method": {"name": "r²SCAN, with Bader's analysis of the density", "program": "our DFT code", "known_error": "In our tests on over 100 crystals, our DFT code's and VASP's mean charges of an element differed by 0.01 e in the median, and by about 0.3 e at most, in perchlorates, where our DFT code's match a calculation with all the electrons."}, "notes": ["Sites are numbered by element in the order of the structure's list, and are given only where an element's atoms differ by 0.05 e or more.", "A Bader charge is not an oxidation state: in a salt it's usually smaller, and in an alloy it also counts how the atoms share the space.", "Our own script averages the atoms' charges, and gives any maximum of the density on a bond between two like atoms of a non-metal or metalloid to those atoms.", "The values leave out spin–orbit coupling.", "The remaining notes are on the crystal's structure and ground state.", "The gap in r²SCAN is typically 20 to 30% too narrow, by our tests."], "values": {"mean_charges_e": {"Ba": 1.54, "Hg": 0.77, "O": -1.28}, "charges_of_unlike_sites_e": {"O1": -1.48, "O2": -1.18}, "mean_basin_volumes_Å3": {"Ba": 25.4, "Hg": 31.7, "O": 17.9}}, "structure": {"cell": {"a": 4.028, "c": 29.076}, "sites": [["Ba", "6c", 0, 0, 0.2208], ["Hg", "3a", 0, 0, 0], ["O", "3b", 0, 0, 0.5], ["O", "6c", 0, 0, 0.0675]], "relaxed_in": "r²SCAN", "starting_structure": "a calculated one, made by putting other elements into a structure from the Materials Project or the Crystallography Open Database and relaxing it with the learned potential PET-OMat"}, "ground_state": {"method": "r²SCAN", "program": "our DFT code", "energy_above_hull_meV_per_atom": 8, "magnetic_order": "none"}, "run_times": {"this_property": ["Our DFT code, r²SCAN single point with Bader charges (6 atoms, 392 k-points): 10 s on 4 vCPUs (AMD EPYC)."]}}